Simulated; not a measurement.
{"formula": "Ho3YIn4Te8", "space_group": "R-3m", "property": "relaxed structure and formation energy", "method": {"name": "r²SCAN+rVV10", "program": "our DFT code"}, "notes": ["A learned potential took the relaxation's first steps, and DFT finished it. No distortion of lower symmetry was looked for, except any that an order of spins or orbitals brings, so the crystal may be unstable against one.", "The values with spin–orbit coupling rest on a further run, with no atom moved. All the others leave it out. In our tests on six compounds, our DFT code and VASP differed by 0.01 eV per atom on average in the coupling's effect on the formation energy. The coupling's change in the states at the Fermi level is from a coarse mesh of k-points, which in our tests left it up to 0.06 per eV per atom off.", "The hull is built from a list of measured and predicted phases of these elements, in the same method. Most of those were relaxed by a learned potential and then loosely by DFT, which in a few left the potential's cell as it was.", "A label such as In1 counts that element's sites, in the structure's order.", "Our list of phases has no other structure of this formula, so none was compared.", "Ho is calculated as trivalent, with its 4f electrons held in the core, so their moment and levels are left out. Its PAW file is pslibrary's, regenerated with an added f projector that was set by agreement with VASP.", "Holding 4f in the core leaves false steps in formation energy from one lanthanide to the next. The energy above the hull mostly cancels these steps. A frozen 4f shell overstates the lanthanides' contraction. In our r²SCAN tests against measured cells, insulators' volumes were typically 2% too large with Pr or Nd and 1 to 2% too small with Dy to Tm, against 0.5% too large with Y, La or Lu.", "Its values with spin–orbit coupling are our DFT code's without it, plus the changes that VASP finds in r²SCAN, since our DFT code can't add it with our PAW files that hold 4f electrons in the core."], "caution": "Some of these results are doubtful; see the notes after them.", "values": {"formation_energy_eV_per_atom": -1.132, "energy_above_hull_meV_per_atom": 21, "band_gap_eV": 0.0, "states_at_fermi_level_per_eV_per_atom": 0.018, "unenhanced_sommerfeld_coefficient_mJ_per_K2_per_mol_of_atoms": 0.04, "density_g_per_cm3": 6.5, "volume_Å3_per_atom": 32.93, "magnetic_order_without_4f_moments": "none", "formation_energy_with_spin_orbit_eV_per_atom": -1.117, "band_gap_with_spin_orbit_eV": 0.0, "states_at_fermi_level_with_spin_orbit_per_eV_per_atom": 0.02, "dimensions_of_bonding": 3, "is_polar": false, "nearest_neighbours_Å": {"Ho–Te": 3.07, "Y–Te": 3.08, "In–Te": 3.36}, "neighbours": {"Ho": "6 Te at 3.07 Å [HoTe₆ octahedron]", "Y": "6 Te at 3.08 Å [YTe₆ octahedron]", "In1": "6 Te at 3.36 Å [InTe₆ octahedron, angles 80 to 100°]", "In2": "6 Te at 3.37 Å [InTe₆ octahedron, angles 80 to 100°]", "Te1": "3 Ho at 3.07 Å and 3 In at 3.37 Å", "Te2": "2 Ho at 3.07 Å, 1 Y at 3.08 Å and 3 In (1 at 3.36 and 2 at 3.37 Å)"}, "lowest_mixture_of_other_formulas": [{"formula": "Ho2Te3", "space_group": "Fddd", "share_of_atoms": 0.469, "formation_energy_eV_per_atom": -1.662, "structure_is_from": "the Materials Project"}, {"formula": "In4Te3", "space_group": "Pnnm", "share_of_atoms": 0.292, "formation_energy_eV_per_atom": -0.377, "structure_is_from": "the Materials Project"}, {"formula": "Y2Te3", "space_group": "Fddd", "share_of_atoms": 0.156, "formation_energy_eV_per_atom": -1.685, "structure_is_from": "the Materials Project"}, {"formula": "In", "share_of_atoms": 0.083}], "energy_above_that_mixture_meV_per_atom": 21}, "structure": {"cell": {"a": 8.709, "c": 24.065}, "sites": [["Ho", "9d", 0.5, 0, 0.5], ["Y", "3b", 0, 0, 0.5], ["In", "3a", 0, 0, 0], ["In", "9e", 0.5, 0, 0], ["Te", "6c", 0, 0, 0.2398], ["Te", "18h", 0.1658, 0.8342, 0.0932]], "relaxed_in": "r²SCAN+rVV10", "before_relaxation": {"source": "a calculated one from the Alexandria database", "space_group": "R-3m", "cell": {"a": 8.805, "c": 24.32}, "sites": [["Ho", "9d", 0.5, 0, 0.5], ["Y", "3b", 0, 0, 0.5], ["In", "3a", 0, 0, 0], ["In", "9e", 0.5, 0, 0], ["Te", "6c", 0, 0, 0.2392], ["Te", "18h", 0.166, 0.834, 0.0938]]}}, "notes_on_the_results": {"notes": ["The states at the Fermi level are averaged over about 0.1 eV. The mesh of k-points doesn't resolve so few, so they and the Sommerfeld coefficient are only rough.", "Through its 6 Te, Ho shares edges with 4 Ho, 2 Y and 6 In, and corners with 6 In. Through its 6 Te, Y shares edges with 6 Ho and 6 In, and corners with 6 In. Through its 6 Te, In1 shares edges with 6 Ho and 6 In, and corners with 6 Y. Through its 6 Te, In2 shares edges with 4 Ho, 2 Y and 6 In, and corners with 6 Ho.", "The formation energy is relative to hcp Ho (taken without spin, though weak 5d moments would lower that metal by about 20 meV per atom in r²SCAN with 4f frozen), hcp Y (ferromagnetic in r²SCAN+rVV10, unlike the real metal; the moments lower that metal by about 40 meV per Y atom), fcc In and trigonal Te.", "No lower state came from starting with parallel spins.", "Any gap is under 0.05 eV, as the valence and conduction bands touch or nearly do.", "In VASP's r²SCAN it has no gap with spin–orbit coupling, as the valence and conduction bands overlap by at least 0.08 eV. Without it there is none, as they overlap by at least 0.02 eV. The two overlaps come from different k-points, so a change in them needn't all be the coupling's.", "Its bands, in r²SCAN+rVV10, touch or overlap only slightly, and that functional can close a real gap."], "on_the_method": {"known_error": "On compounds with a large volume per atom in our tests, it missed measured formation enthalpies by 0.06 eV per atom and volumes by 1.7% on average. Its competing phases and elements may have used any of our builds. Put on one zero, their energies agreed within 0.13 meV per atom in nine of ten, but about one magnetic run in fifty ended in another state."}}, "run_times": {"relaxation_and_ground_state": ["The learned potential PET-OMat, first guess at the structure, which DFT may not use (16 atoms): 13 s on 4 vCPUs (AMD EPYC).", "Our DFT code, r²SCAN+rVV10 single point, 2 runs (16 atoms): 7 s (4×4×4 k-mesh, light settings) and 12 s (25 k-points, spin-polarised) on 4 vCPUs (AMD EPYC).", "Our DFT code, r²SCAN+rVV10 single point, 3 runs (16 atoms): from 8 s (4×4×4 k-mesh, spin-polarised, light settings) to 13 s (128 k-points) on 16 vCPUs, summing to 33 s.", "Our DFT code, r²SCAN+rVV10 relaxation, 3 runs (16 atoms): from 10 s (108 k-points, 5 steps) to 13 s (432 k-points, 2 steps) on 16 vCPUs, summing to 35 s.", "Our DFT code, r²SCAN+rVV10 single point with band energies, 3 runs (16 atoms, 4×4×4 k-mesh): from 6 s (bands at 7 k-points) to 49 s (bands at 190 k-points) on 16 vCPUs, summing to 74 s."]}}